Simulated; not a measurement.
{"formula": "K2PtPuO6", "space_group": "Fm-3m", "property": "magnetic ground state among collinear orders", "method": {"name": "r²SCAN", "program": "dft", "known_error": "On compounds of Ce, Yb and the actinides in our tests, it told rightly whether a magnet has a net moment or is an antiferromagnet in 29 of 41, and gave moments to 30 of 43 that have no magnetic order."}, "notes": ["The moments are spins alone, and a site's is that within a sphere whose radius is about 0.4 of its atom's shortest bond.", "The values with spin–orbit coupling rest on a further run, with no atom moved and the spins started along c. All the others leave it out. A small change in an actinide's spin doesn't show that the coupling matters little.", "The polarisation is averaged over about 0.1 eV.", "A partly filled 5f shell has several states in r²SCAN, and a calculation can end in one that is up to 0.1 eV per atom above the lowest, with another gap and another ranking of the magnetic orders.", "The moments on plutonium are the spins alone, without the orbital moment, which opposes the spin and is usually as large or larger. The real moments on plutonium, and their order, may be quite different, or they may vanish.", "The ground state's two gaps alone don't show whether spin–orbit coupling has inverted the bands.", "Without a U, r²SCAN can turn an insulating oxide or halide with moments into a metal.", "r²SCAN can give a metal moments that are too large, or that the real one lacks, and can choose the wrong order."], "caution": "Some of these results are doubtful; see the notes after them.", "values": {"magnetic_order": "ferromagnetic", "kind_of_order_is_decided_in_this_method": true, "net_moment_μB_per_formula_unit": 2.0, "magnetisation_T": 0.17, "site_moments_μB": {"Pt": 0.05, "Pu": 2.06, "O": -0.08}, "spin_polarisation_at_fermi_level_percent": 100, "whole_band_gap_of_the_insulating_spin_eV": 1.57, "with_spin_orbit": {"sizes_of_spin_moments_μB": {"Pu": 0.0}, "net_spin_moment_μB_per_formula_unit": 0.0}, "without_it_on_the_same_k_points": {"sizes_of_spin_moments_μB": {"Pu": 2.06}, "net_spin_moment_μB_per_formula_unit": 2.0}, "list_of_orders": [{"order": "parallel spins", "energy_meV_per_magnetic_atom": 0}, {"order": "spins opposed in 2/3 of the Pu–Pu pairs at 5.76 Å", "energy_meV_per_magnetic_atom": 36}, {"order": "spins opposed in 1/4 of the Pu–Pu pairs at 5.76 Å", "energy_meV_per_magnetic_atom": 42}, {"order": "spins opposed in half of the Pu–Pu pairs at 5.76 Å", "energy_meV_per_magnetic_atom": 171}]}, "structure": {"cell": {"a": 8.144}, "sites": [["K", "8c", 0.25, 0.25, 0.25], ["Pt", "4a", 0, 0, 0], ["Pu", "4b", 0.5, 0.5, 0.5], ["O", "24e", 0.2469, 0, 0]], "relaxed_in": "r²SCAN", "starting_structure": "a calculated one from the Alexandria database"}, "ground_state": {"method": "r²SCAN", "program": "dft", "energy_above_hull_meV_per_atom": 67}, "notes_on_the_results": {"notes": ["By their coarse meshes of k-points, the list's energies can be several meV off.", "This is the lowest state found from nine collinear starts. The list's distances and energies, per Pu, are from rougher runs with fewer k-points, on the structure relaxed from parallel spins. With the two compared states relaxed and with the full k-points, the best other state lies 17.9 meV per Pu higher. The list leaves out the state without moments, which lies at +477.", "It is a half-metal, with its gap in the minority spin. r²SCAN puts the filled 5f levels of plutonium too high and the empty ones too low, which can close a gap, and then makes its magnetic order and spin polarisation unreliable.", "The moments vanish in a run with spin–orbit coupling, so the magnetic order that is given may exist only without it."]}}